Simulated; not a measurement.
{"series": "Core levels after adsorption of aromatic rings on amorphous HfO₂ with 6.7 OH per nm²", "what_changes": "the ring", "about": "These values are gathered from the members' own records, and the series may have further members that aren't given here. A pair of members is compared in the methods that have both. The methods disagree on it if two put it in opposite orders, each by more than any stated margin, and it's otherwise too close to tell if one is within that margin. Signs are counted likewise. A percentage is null where the mean size is within the margin. Agreement between methods doesn't show that they're right.", "quantities": [{"quantity": "N 1s binding energy from the clean face's vacuum level, in eV", "methods_and_checks": ["Plane-wave PAW DFT in VASP 6.6.1, as the difference of total energies with and without a core hole, corrected on a surface for the hole's periodic images. Each functional takes the same structure, which r²SCAN+rVV10 in our DFT code relaxed, mostly from a learned potential's proposal. Each element's binding energies are tied to one measured line, so the functionals' agreement on their size shows little, and it's their changes between members that test them. The runs have a frozen core, and on our test molecules r²SCAN's 2p shifts of Al, Si, P and S were on average 6 to 7% larger than all-electron PySCF's, by up to 0.6 eV, and some metals' were off by as large a share or more. A small shift whose initial- and final-state parts nearly cancel can be off by a larger one. A member with unlike atoms of an element gives the sort that its note names. Unless the quantity names an element, that atom can be of another element from one member to the next, as the one that binds comes first. Outside metals each face has its own zero, its vacuum level, so a change of binding energy between faces includes that of their potentials, and spectra wouldn't show it as it stands. Members can differ in their site and coverage, and their own records have the known errors."], "members": [{"member": "pyridine", "note": "1s of N in pyridine, bonded to 2 C, and to Hf of the surface; its sort is unchecked against measurements", "r²SCAN": 404.26, "HSE06": 404.35, "PBEsol": 404.27}, {"member": "pyrrole", "note": "1s of N in pyrrole (which has no bond to the surface), bonded to H and 2 C; its sort is unchecked against measurements", "r²SCAN": 405.23, "HSE06": 405.28, "PBEsol": 405.2}, {"member": "imidazole", "note": "1s of N in imidazole, bonded to 2 C, and to Hf of the surface; its sort is unchecked against measurements", "r²SCAN": 404.02, "HSE06": 404.1, "PBEsol": 404.04}, {"member": "triazole", "note": "1s of N in triazole, bonded to C and N, and to Hf of the surface; its sort is unchecked against measurements", "r²SCAN": 405.15, "HSE06": 405.23, "PBEsol": 405.17}, {"member": "benzotriazole", "note": "1s of N in benzotriazole, bonded to N and C, and to Hf of the surface; its sort is unchecked against measurements", "r²SCAN": 404.65, "HSE06": 404.77, "PBEsol": 404.68}], "agreement": {"margin": 0.1, "all methods": {"on_each_member's_sign": {"agree": 5, "disagree": 0}, "on_each_pair's_order": {"agree": 9, "disagree": 0, "too_close_to_tell": 1}}, "HSE06 against r²SCAN": {"on_each_member's_sign": {"agree": 5, "disagree": 0}, "on_each_pair's_order": {"agree": 9, "disagree": 0, "too_close_to_tell": 1}, "mean_difference": 0.084, "mean_absolute_difference_as_percent_of_the_mean_size": 0.0, "mean_absolute_difference_in_changes_between_members_as_percent_of_their_mean_size": 4.5}, "PBEsol against r²SCAN": {"on_each_member's_sign": {"agree": 5, "disagree": 0}, "on_each_pair's_order": {"agree": 9, "disagree": 0, "too_close_to_tell": 1}, "mean_difference": 0.01, "mean_absolute_difference_as_percent_of_the_mean_size": 0.0, "mean_absolute_difference_in_changes_between_members_as_percent_of_their_mean_size": 3.9}}}, {"quantity": "shift of the named atom's line from the free molecule's, in eV", "methods_and_checks": ["Plane-wave PAW DFT in VASP 6.6.1, as the difference of total energies with and without a core hole, corrected on a surface for the hole's periodic images. Each functional takes the same structure, which r²SCAN+rVV10 in our DFT code relaxed, mostly from a learned potential's proposal. Each element's binding energies are tied to one measured line, so the functionals' agreement on their size shows little, and it's their changes between members that test them. The runs have a frozen core, and on our test molecules r²SCAN's 2p shifts of Al, Si, P and S were on average 6 to 7% larger than all-electron PySCF's, by up to 0.6 eV, and some metals' were off by as large a share or more. A small shift whose initial- and final-state parts nearly cancel can be off by a larger one. A member with unlike atoms of an element gives the sort that its note names. Unless the quantity names an element, that atom can be of another element from one member to the next, as the one that binds comes first. Outside metals each face has its own zero, its vacuum level, so a change of binding energy between faces includes that of their potentials, and spectra wouldn't show it as it stands. Members can differ in their site and coverage, and their own records have the known errors."], "members": [{"member": "pyridine", "note": "1s of N in pyridine, bonded to 2 C, and to Hf of the surface; counted from free pyridine's N bonded to 2 C; its sort is unchecked against measurements", "r²SCAN": -0.32, "HSE06": -0.26, "PBEsol": -0.41}, {"member": "pyrrole", "note": "1s of N in pyrrole (which has no bond to the surface), bonded to H and 2 C; counted from free pyrrole's N bonded to H and 2 C; its sort is unchecked against measurements", "r²SCAN": -0.94, "HSE06": -0.9, "PBEsol": -1.05}, {"member": "thiophene", "note": "2p3/2 of S in thiophene (which has no bond to the surface), bonded to 2 C; counted from free thiophene's S bonded to 2 C; its sort is unchecked against measurements", "r²SCAN": -0.96, "HSE06": -0.94, "PBEsol": -1.06}, {"member": "imidazole", "note": "1s of N in imidazole, bonded to 2 C, and to Hf of the surface; counted from free imidazole's N bonded to 2 C; its sort is unchecked against measurements", "r²SCAN": -0.31, "HSE06": -0.29, "PBEsol": -0.4}, {"member": "triazole", "note": "1s of N in triazole, bonded to C and N, and to Hf of the surface; counted from free triazole's N bonded to C and N; its sort is unchecked against measurements", "r²SCAN": -0.64, "HSE06": -0.65, "PBEsol": -0.74}, {"member": "benzotriazole", "note": "1s of N in benzotriazole, bonded to N and C, and to Hf of the surface; counted from free benzotriazole's N bonded to N and C; its sort is unchecked against measurements", "r²SCAN": -0.53, "HSE06": -0.55, "PBEsol": -0.58}], "agreement": {"margin": 0.1, "all methods": {"on_each_member's_sign": {"agree": 6, "disagree": 0}, "on_each_pair's_order": {"agree": 12, "disagree": 0, "too_close_to_tell": 3}}, "HSE06 against r²SCAN": {"on_each_member's_sign": {"agree": 6, "disagree": 0}, "on_each_pair's_order": {"agree": 12, "disagree": 0, "too_close_to_tell": 3}, "mean_difference": 0.0183, "mean_absolute_difference_as_percent_of_the_mean_size": 4.6, "mean_absolute_difference_in_changes_between_members_as_percent_of_their_mean_size": 10.5}, "PBEsol against r²SCAN": {"on_each_member's_sign": {"agree": 6, "disagree": 0}, "on_each_pair's_order": {"agree": 13, "disagree": 0, "too_close_to_tell": 2}, "mean_difference": -0.09, "mean_absolute_difference_as_percent_of_the_mean_size": 14.6, "mean_absolute_difference_in_changes_between_members_as_percent_of_their_mean_size": 6.5}}}, {"quantity": "C 1s binding energy from the clean face's vacuum level, in eV", "methods_and_checks": ["Plane-wave PAW DFT in VASP 6.6.1, as the difference of total energies with and without a core hole, corrected on a surface for the hole's periodic images. Each functional takes the same structure, which r²SCAN+rVV10 in our DFT code relaxed, mostly from a learned potential's proposal. Each element's binding energies are tied to one measured line, so the functionals' agreement on their size shows little, and it's their changes between members that test them. The runs have a frozen core, and on our test molecules r²SCAN's 2p shifts of Al, Si, P and S were on average 6 to 7% larger than all-electron PySCF's, by up to 0.6 eV, and some metals' were off by as large a share or more. A small shift whose initial- and final-state parts nearly cancel can be off by a larger one. A member with unlike atoms of an element gives the sort that its note names. Unless the quantity names an element, that atom can be of another element from one member to the next, as the one that binds comes first. Outside metals each face has its own zero, its vacuum level, so a change of binding energy between faces includes that of their potentials, and spectra wouldn't show it as it stands. Members can differ in their site and coverage, and their own records have the known errors."], "members": [{"member": "pyridine", "note": "1s of C in pyridine, bonded to H, N and C; its sort is unchecked against measurements", "r²SCAN": 290.5, "HSE06": 290.61, "PBEsol": 290.44}, {"member": "pyrrole", "note": "1s of C in pyrrole (which has no bond to the surface), bonded to H, N and C; its sort is unchecked against measurements", "r²SCAN": 289.89, "HSE06": 289.97, "PBEsol": 289.87}, {"member": "thiophene", "note": "1s of C in thiophene (which has no bond to the surface), bonded to H, C and S; its sort is unchecked against measurements", "r²SCAN": 289.63, "HSE06": 289.71, "PBEsol": 289.62}, {"member": "imidazole", "note": "1s of C in imidazole, bonded to H, C and N; the mean of 1 at 290.15 and 1 at 290.54 in r²SCAN; its sort is unchecked against measurements", "r²SCAN": 290.34, "HSE06": 290.41, "PBEsol": 290.32}, {"member": "triazole", "note": "1s of C in triazole, bonded to H and 2 N; the mean of 1 at 291.26 and 1 at 291.78 in r²SCAN; its own record has a doubt; its sort is unchecked against measurements. At least one line's energy was slow to settle, probably as electrons drifted into a level that the hole pulls down, so every functional's value may include some or all of that transfer.", "HSE06": 291.68, "PBEsol": 291.42}, {"member": "benzotriazole", "note": "1s of C in benzotriazole, bonded to N and 2 C; its sort is unchecked against measurements", "r²SCAN": 290.64, "HSE06": 290.73, "PBEsol": 290.65}]}, {"quantity": "shift from the substrate's own line, of a surface atom that the species has changed, in eV", "methods_and_checks": ["Plane-wave PAW DFT in VASP 6.6.1, as the difference of total energies with and without a core hole, corrected on a surface for the hole's periodic images. Each functional takes the same structure, which r²SCAN+rVV10 in our DFT code relaxed, mostly from a learned potential's proposal. Each element's binding energies are tied to one measured line, so the functionals' agreement on their size shows little, and it's their changes between members that test them. The runs have a frozen core, and on our test molecules r²SCAN's 2p shifts of Al, Si, P and S were on average 6 to 7% larger than all-electron PySCF's, by up to 0.6 eV, and some metals' were off by as large a share or more. A small shift whose initial- and final-state parts nearly cancel can be off by a larger one. A member with unlike atoms of an element gives the sort that its note names. Unless the quantity names an element, that atom can be of another element from one member to the next, as the one that binds comes first. Outside metals each face has its own zero, its vacuum level, so a change of binding energy between faces includes that of their potentials, and spectra wouldn't show it as it stands. Members can differ in their site and coverage, and their own records have the known errors."], "members": [{"member": "pyridine", "note": "4f7/2 of surface Hf bonded to 6 O, and to N of the species; its sort is unchecked against measurements", "r²SCAN": 0.25, "HSE06": 0.28, "PBEsol": 0.23}, {"member": "imidazole", "note": "4f7/2 of surface Hf bonded to 6 O, and to N of the species; its sort is unchecked against measurements", "r²SCAN": 0.25, "HSE06": 0.26, "PBEsol": 0.23}, {"member": "triazole", "note": "4f7/2 of surface Hf bonded to 6 O, and to N of the species; its sort is unchecked against measurements", "r²SCAN": 0.29, "HSE06": 0.31, "PBEsol": 0.27}, {"member": "benzotriazole", "note": "4f7/2 of surface Hf bonded to 6 O, and to N of the species; the mean of 1 at -0.25 and 1 at 0.32 in r²SCAN; its sort is unchecked against measurements", "r²SCAN": 0.03, "HSE06": 0.04, "PBEsol": 0.02}], "agreement": {"margin": 0.1, "all methods": {"on_each_member's_sign": {"agree": 3, "disagree": 0, "too_close_to_tell": 1}, "on_each_pair's_order": {"agree": 3, "disagree": 0, "too_close_to_tell": 3}}, "HSE06 against r²SCAN": {"on_each_member's_sign": {"agree": 3, "disagree": 0, "too_close_to_tell": 1}, "on_each_pair's_order": {"agree": 3, "disagree": 0, "too_close_to_tell": 3}, "mean_difference": 0.0175, "mean_absolute_difference_as_percent_of_the_mean_size": 8.5, "mean_absolute_difference_in_changes_between_members_as_percent_of_their_mean_size": 9.0}, "PBEsol against r²SCAN": {"on_each_member's_sign": {"agree": 3, "disagree": 0, "too_close_to_tell": 1}, "on_each_pair's_order": {"agree": 3, "disagree": 0, "too_close_to_tell": 3}, "mean_difference": -0.0175, "mean_absolute_difference_as_percent_of_the_mean_size": 8.5, "mean_absolute_difference_in_changes_between_members_as_percent_of_their_mean_size": 3.8}}}]}